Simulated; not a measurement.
{"formula": "Cs2RbCo2F7", "space_group": "Imm2", "property": "magnetic ground state among collinear orders", "method": {"name": "r²SCAN+U (U = 2.3 eV on Co)", "program": "dft", "known_error": "On oxides and halides with a U in our tests, it told rightly whether a magnet has a net moment or is an antiferromagnet in 158 of 184, missed measured ordered moments by 0.3 μB on average, and gave an order to 10 of 11 that really have none. Its competing phases and elements may have used any of our builds. Put on one zero, their energies agreed within 0.13 meV per atom in nine of ten, but about one magnetic run in fifty ended in another state."}, "notes": ["The moments are spins alone, and a site's is that within a sphere whose radius is about 0.4 of its atom's shortest bond.", "A label such as F3 counts that element's sites, in the structure's order.", "In our tests on five chlorides and bromides, the gap in r²SCAN with a U was up to 1.5 eV too narrow. We have tested no fluoride, whose gap may be several eV too narrow.", "With a U, an order of the d orbitals can distort a crystal far more than it really does."], "caution": "Some of these results are doubtful; see the notes after them.", "structure": {"cell": {"a": 4.195, "b": 22.889, "c": 4.195}, "sites": [["Cs", "4d", 0, 0.1844, 0], ["Rb", "2a", 0, 0, 0.0033], ["Co", "4d", 0, 0.4109, 0.0009], ["F", "2b", 0, 0.5, 0.9983], ["F", "4d", 0, 0.0887, 0.5014], ["F", "4d", 0, 0.3227, 0.0025], ["F", "4d", 0, 0.4113, 0.5011]], "relaxed_in": "r²SCAN+U (U = 2.3 eV on Co)", "starting_structure": "a calculated one from the Alexandria database"}, "values": {"magnetic_order": "antiferromagnetic", "kind_of_order_is_decided_in_this_method": true, "net_moment_μB_per_formula_unit": 0.0, "site_moments_μB": {"Co": [2.63, -2.63], "F3": [0.03, -0.03]}, "list_of_orders": [{"order": "the ground state's order (spins opposed in all of the Co–Co pairs at 4.09 Å, all at 4.20 Å and half at 7.94 Å)", "energy_meV_per_magnetic_atom": -33}, {"order": "spins opposed in none of the Co–Co pairs at 4.09 Å, all at 4.20 Å and half at 7.94 Å", "energy_meV_per_magnetic_atom": -27}, {"order": "spins opposed in all of the Co–Co pairs at 4.09 Å, half at 4.20 Å and half at 7.94 Å", "energy_meV_per_magnetic_atom": -20}, {"order": "spins opposed in none of the Co–Co pairs at 4.09 Å, half at 4.20 Å and half at 7.94 Å", "energy_meV_per_magnetic_atom": -14.0}, {"order": "parallel spins", "energy_meV_per_magnetic_atom": 0}]}, "ground_state": {"method": "r²SCAN+U", "program": "dft", "energy_above_hull_meV_per_atom": 3}, "notes_on_the_results": {"notes": ["By their coarse meshes of k-points, the list's energies can be several meV off.", "The crystal's structure is within 0.1 Å of space group I4/mmm.", "The crystal's relaxation began in space group I4/mmm with 12 atoms in the primitive cell, and didn't keep that symmetry.", "Spins are opposed in all of the Co–Co pairs at 4.08 Å and in all at 4.20 Å. The pairs that F bridges at over 140° are Co–F–Co at 4.08 Å (179°) and 4.20 Å (179°), all opposed.", "This is the lowest state found from 11 collinear starts. The list's distances and energies, per Co, are from rougher runs with fewer k-points, on the structure relaxed from parallel spins. With the two compared states relaxed and with the full k-points, this state lies 33 meV per Co below parallel spins. The list leaves out further states, from −6.4 up.", "The electrons with a U may settle in several states, and this is the lowest that a search found in this cell. The orbitals with a U have less symmetry than the starting structure, and the atoms were free to follow. A run that starts from free atoms' orbitals, with high parallel spins, ends instead in another insulating state. That lies 40 meV per atom above the lowest state that a search of the orbitals finds, with both on a starting guess that a learned potential had relaxed and DFT hadn't."]}}